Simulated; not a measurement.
{"formula": "Cu11Ga3", "space_group": "Amm2", "property": "relaxed structure and formation energy", "method": {"name": "r²SCAN", "program": "dft", "known_error": "On alloys and other crystals with few anions or none in our tests, it missed measured formation enthalpies by 0.05 eV per atom and volumes by 1.5% on average. Its competing phases and elements may have used any of our builds. Put on one zero, their energies agreed within 0.13 meV per atom in nine of ten, but about one magnetic run in fifty ended in another state."}, "notes": ["A learned potential took the relaxation's first steps, and DFT finished it. No distortion of lower symmetry was looked for, except any that an order of spins or orbitals brings, so the crystal may be unstable against one.", "The hull is built from a list of measured and predicted phases of these elements, in the same method. Most of those were relaxed by a learned potential and then loosely by DFT, which in a few left the potential's cell as it was.", "In our tests the cohesive energies of 22 transition metals missed by 0.4 eV per atom on average, and a compound carries its elements' errors in proportion.", "The states at the Fermi level are averaged over about 0.1 eV.", "A label such as Cu1 counts that element's sites, in the structure's order.", "The formation energy is relative to fcc Cu and α-Ga.", "Our list of phases has no other structure of this formula, so none was compared."], "values": {"formation_energy_eV_per_atom": -0.092, "energy_above_hull_meV_per_atom": 0, "cohesive_energy_eV_per_atom": 3.76, "band_gap_eV": 0.0, "states_at_fermi_level_per_eV_per_atom": 0.3, "unenhanced_sommerfeld_coefficient_mJ_per_K2_per_mol_of_atoms": 0.71, "density_g_per_cm3": 8.96, "volume_Å3_per_atom": 12.02, "magnetic_order": "none", "dimensions_of_bonding": 3, "is_polar": true, "nearest_neighbours_Å": {"Cu–Cu": 2.55, "Cu–Ga": 2.55}, "neighbours": {"Cu1, Cu2 and Cu4": "8 Cu at 2.56 to 2.59 Å and 4 Ga at 2.56 to 2.61 Å [anticuboctahedron]", "Cu3": "3 Ga (2 at 2.55 and 1 at 2.56 Å) and 9 Cu (2 at 2.55, 5 at 2.57 and 2 at 2.58 Å) [anticuboctahedron]", "Cu5": "9 Cu (4 at 2.55, 4 at 2.58 and 1 at 2.59 Å) and 3 Ga (2 at 2.58 and 1 at 2.60 Å) [anticuboctahedron]", "Cu6": "10 Cu (2 at 2.55, 6 at 2.57 and 2 at 2.58 Å) and 2 Ga at 2.55 Å [anticuboctahedron]", "Ga1 and Ga2": "12 Cu at 2.55 to 2.61 Å [anticuboctahedron]"}, "shortest_distances_of_other_pairs_Å": {"Ga–Ga": 3.67}, "lowest_mixture_of_other_formulas": [{"formula": "Cu4Ga", "space_group": "Pnma", "share_of_atoms": 0.714, "formation_energy_eV_per_atom": -0.087, "structure_is_by_analogy": true}, {"formula": "Cu3Ga", "space_group": "P6_3/mmc", "share_of_atoms": 0.286, "formation_energy_eV_per_atom": -0.105, "structure_is_from": "the Materials Project"}], "energy_above_that_mixture_meV_per_atom": 0}, "structure": {"cell": {"a": 4.19, "b": 18.027, "c": 4.456}, "sites": [["Cu", "2a", 0, 0, 0], ["Cu", "4d", 0, 0.0714, 0.4991], ["Cu", "4d", 0, 0.2141, 0.5061], ["Cu", "4e", 0.5, 0.0715, 0.1686], ["Cu", "4e", 0.5, 0.144, 0.6672], ["Cu", "4e", 0.5, 0.2144, 0.1703], ["Ga", "2b", 0.5, 0, 0.6647], ["Ga", "4d", 0, 0.1445, 0.005]], "relaxed_in": "r²SCAN", "before_relaxation": {"source": "a calculated one, made by putting other elements into a structure from the Materials Project or the Crystallography Open Database and relaxing it with the learned potential PET-OMat", "space_group": "Amm2", "cell": {"a": 4.235, "b": 18.188, "c": 4.53}, "sites": [["Cu", "2a", 0, 0, 0], ["Cu", "4d", 0, 0.0714, 0.4977], ["Cu", "4d", 0, 0.2141, 0.5038], ["Cu", "4e", 0.5, 0.0714, 0.1701], ["Cu", "4e", 0.5, 0.144, 0.6679], ["Cu", "4e", 0.5, 0.2143, 0.172], ["Ga", "2b", 0.5, 0, 0.6666], ["Ga", "4d", 0, 0.1441, 0.0025]]}}, "notes_on_the_results": {"notes": ["No lower state came from starting with parallel spins."]}, "run_times": {"relaxation_and_ground_state": ["The learned potential PET-MAD, first guess at the structure, which DFT may not use (14 atoms): 11 s on 4 vCPUs (AMD EPYC).", "r²SCAN single point, 4 runs (14 atoms): from 26 s (196 k-points, light settings) to 53 s (196 k-points, spin-polarised, light settings) on 4 vCPUs (AMD EPYC), summing to 2.3 min.", "r²SCAN single point (14 atoms, 512 k-points): 18 s on 16 vCPUs (AMD EPYC).", "r²SCAN relaxation, 2 runs (14 atoms): 15 s (280 k-points, 5 steps) and 26 s (512 k-points, 4 steps) on 16 vCPUs (AMD EPYC).", "r²SCAN single point with band energies (14 atoms, 270 k-points, bands at 238 k-points): 24 s on 16 vCPUs (AMD EPYC).", "Together these used 32 vCPU-minutes."]}}